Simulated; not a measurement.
{"formula": "RuGe2", "space_group": "C2/m", "property": "electric field gradients and quadrupole couplings", "method": {"name": "r²SCAN", "program": "dft", "known_error": "In our tests on 74 crystals, 83 quadrupole couplings of various elements lay typically 10% from the measured ones, and within 25% four times in five, though small ones can be far off."}, "notes": ["The gradients are for atoms at rest. Vzz is the tensor's principal value of largest size. A coupling is the size of eQVzz/h, for the isotope's tabulated quadrupole moment Q (Stone, IAEA, INDC(NDS)-0833, 2021). A site's number counts its element's sites in the structure's order."], "caution": "Some of these results are doubtful; see the notes after them.", "structure": {"cell": {"a": 8.999, "b": 3.091, "c": 7.681, "beta": 119.05}, "sites": [["Ru", "4i", 0.1529, 0, 0.2001], ["Ge", "4i", 0.1462, 0, 0.5361], ["Ge", "4i", 0.3974, 0, 0.1064]], "relaxed_in": "r²SCAN", "starting_structure": "a calculated one, made by putting other elements into a structure from the Materials Project or the Crystallography Open Database and relaxing it with the learned potential PET-OMat"}, "values": {"sites": {"Ru": {"Vzz_1e21_V_per_m2": 8.45, "asymmetry": 0.91, "isotope": "101Ru", "quadrupole_coupling_size_MHz": 94.0, "highest_NQR_line_MHz": 25.2}, "Ge1": {"Vzz_1e21_V_per_m2": -10.3, "asymmetry": 0.59, "Vzz_axis": "at 53° to its shortest bond (to Ge)", "isotope": "73Ge", "quadrupole_coupling_size_MHz": 48.8, "highest_NQR_line_MHz": 7.9}, "Ge2": {"Vzz_1e21_V_per_m2": -9.34, "asymmetry": 0.2, "Vzz_axis": "towards a neighbouring Ru", "isotope": "73Ge", "quadrupole_coupling_size_MHz": 44.2, "highest_NQR_line_MHz": 7.35}}}, "ground_state": {"method": "r²SCAN", "program": "dft", "energy_above_hull_meV_per_atom": 46, "magnetic_order": "none"}, "notes_on_the_results": {"notes": ["By Löwdin's projections, Ge1's p orbital along the axis of Vzz holds 0.98 electrons, and the two across it 0.81 each on average; Ge2's p orbital along the axis of Vzz holds 0.96 electrons, and the two across it 0.81 each on average. These counts move charge from anions to cations, so they compare only between sites with like neighbours, and to about 0.03 electron. In our tests an imbalance of under 0.2 electron followed the gradient poorly.", "At Ru, a coarser mesh of k-points may change the gradient by up to a quarter, or by 0.04 × 10²¹ V/m² where it is small.", "Where the asymmetry is near 1, Vzz's sign and axis say little.", "The remaining notes are on the crystal's structure and ground state.", "The ground state's bands, in r²SCAN, touch or overlap only slightly, and that functional can close a real gap."]}, "run_times": {"this_property": ["r²SCAN single point with electric field gradients, 2 runs (6 atoms): 13 s (2,112 k-points) and 23 s (4,320 k-points) on 16 vCPUs (AMD EPYC).", "r²SCAN single point (6 atoms, 1,080 k-points): 26 s on 4 vCPUs (AMD EPYC).", "Together these used 11 vCPU-minutes."]}}